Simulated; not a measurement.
{"formula": "Na3Mn2InSe6", "space_group": "C2/m", "property": "relaxed structure and formation energy", "method": {"name": "r²SCAN", "program": "dft", "known_error": "On magnetic metals in our tests, it missed measured formation enthalpies by 0.08 eV per atom and volumes by 2% on average. Its competing phases and elements may have used any of our builds. Put on one zero, their energies agreed within 0.13 meV per atom in nine of ten, but about one magnetic run in fifty ended in another state."}, "notes": ["A learned potential took the relaxation's first steps, and DFT finished it. No distortion of lower symmetry was looked for, except any that an order of spins or orbitals brings, so the crystal may be unstable against one.", "The hull is built from a list of measured and predicted phases of these elements, in the same method. Most of those were relaxed by a learned potential and then loosely by DFT, which in a few left the potential's cell as it was.", "In our tests the cohesive energies of 22 transition metals missed by 0.4 eV per atom on average, and a compound carries its elements' errors in proportion.", "The states at the Fermi level are averaged over about 0.1 eV.", "A label such as Na1 counts that element's sites, in the structure's order.", "Our list of phases has no other structure of this formula, so none was compared.", "Without a U, r²SCAN can turn an insulating sulfide or selenide with moments into a metal, as r²SCAN did GaV₄S₈ in our tests, though most such metals had no gap in HSE06 either.", "r²SCAN can give a metal moments that are too large, or that the real one lacks, and can choose the wrong order."], "values": {"formation_energy_eV_per_atom": -0.992, "energy_above_hull_meV_per_atom": 17, "cohesive_energy_eV_per_atom": 3.26, "band_gap_eV": 0.0, "states_at_fermi_level_per_eV_per_atom": 0.39, "unenhanced_sommerfeld_coefficient_mJ_per_K2_per_mol_of_atoms": 0.92, "density_g_per_cm3": 4.75, "volume_Å3_per_atom": 22.35, "magnetic_order": "ferromagnetic", "kind_of_order_is_decided_in_this_method": true, "net_moment_μB_per_formula_unit": 8.0, "dimensions_of_bonding": 3, "is_polar": false, "nearest_neighbours_Å": {"Mn–Se": 2.63, "In–Se": 2.74, "Na–Se": 2.93}, "neighbours": {"Na1": "6 Se (2 at 2.93 and 4 at 3.02 Å) [NaSe₆ octahedron, angles 79 to 101°]", "Na2": "6 Se (2 at 2.95, 2 at 3.00 and 2 at 3.03 Å) [NaSe₆ octahedron, angles 79 to 102°]", "Mn": "6 Se (4 at 2.63 and 2 at 2.64 Å) [MnSe₆ octahedron, angles 86 to 92°]", "In": "6 Se (4 at 2.74 and 2 at 2.75 Å) [InSe₆ octahedron, angles 86 to 94°]", "Se1": "2 Mn at 2.64 Å, 1 In at 2.75 Å and 3 Na (1 at 2.93 and 2 at 3.00 Å)", "Se2": "2 Mn at 2.63 Å, 1 In at 2.74 Å and 3 Na (1 at 2.95, 1 at 3.02 and 1 at 3.03 Å)"}, "shortest_distances_of_other_pairs_Å": {"Na–Na": 3.79, "Mn–Mn": 3.86, "Mn–In": 3.86}, "lowest_mixture_of_other_formulas": [{"formula": "NaMnSe2", "space_group": "R-3m", "share_of_atoms": 0.667, "formation_energy_eV_per_atom": -1.007, "structure_is_by_analogy": true}, {"formula": "NaInSe2", "space_group": "R-3m", "share_of_atoms": 0.333, "formation_energy_eV_per_atom": -1.011, "structure_is_from": "the Materials Project"}], "energy_above_that_mixture_meV_per_atom": 17}, "structure": {"cell": {"a": 6.685, "b": 11.582, "c": 7.279, "beta": 107.89}, "sites": [["Na", "2a", 0, 0, 0], ["Na", "4g", 0, 0.3365, 0], ["Mn", "4h", 0, 0.1668, 0.5], ["In", "2d", 0, 0.5, 0.5], ["Se", "4i", 0.2243, 0, 0.7124], ["Se", "8j", 0.2448, 0.3267, 0.7121]], "relaxed_in": "r²SCAN", "before_relaxation": {"source": "a calculated one from the Alexandria database", "space_group": "C2/m", "cell": {"a": 6.713, "b": 11.633, "c": 7.35, "beta": 107.84}, "sites": [["Na", "2a", 0, 0, 0], ["Na", "4g", 0, 0.3376, 0], ["Mn", "4h", 0, 0.1669, 0.5], ["In", "2d", 0, 0.5, 0.5], ["Se", "4i", 0.2193, 0, 0.7093], ["Se", "8j", 0.2457, 0.3248, 0.7091]]}}, "notes_on_the_results": {"notes": ["Through its 6 Se, each Na shares edges with 6 Na, 4 Mn and 2 In, and corners with 4 Mn and 2 In. Through its 6 Se, Mn shares edges with 6 Na, 3 Mn and 3 In, and corners with 6 Na. Through its 6 Se, In shares edges with 6 Na and 6 Mn, and corners with 6 Na.", "The formation energy is relative to bcc Na, antiferromagnetic δ-Mn (lower in r²SCAN than its usual form), tetragonal In and trigonal Se."]}, "run_times": {"relaxation_and_ground_state": ["The learned potential PET-OMat, first guess at the structure, which DFT may not use (12 atoms): 7 s on 4 vCPUs (AMD EPYC).", "r²SCAN single point (12 atoms, 36 k-points, spin-polarised): 27 s on 4 vCPUs (Intel Xeon).", "r²SCAN single point, 19 runs (spin-polarised): from 11 s (12 atoms, 180 k-points, light settings) to 2.3 min (48 atoms, 120 k-points) on 16 vCPUs, summing to 14 min.", "r²SCAN relaxation, 2 runs (spin-polarised, 5 steps): 44 s (12 atoms, 180 k-points) and 2.7 min (24 atoms, 240 k-points) on 16 vCPUs (Intel Xeon).", "r²SCAN single point with band energies, 3 runs (12 atoms, 480 k-points, spin-polarised): from 34 s (bands at 34 k-points) to 63 s (bands at 272 k-points) on 16 vCPUs, summing to 2.6 min.", "Together these used 5.4 vCPU-hours."]}}